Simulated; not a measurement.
{"formula": "Cs2TlI5", "space_group": "I4mm", "property": "electric field gradients and quadrupole couplings", "method": {"name": "r²SCAN+rVV10", "program": "dft", "known_error": "In our tests on 74 crystals, 83 quadrupole couplings of various elements lay typically 10% from the measured ones, and within 25% four times in five, though small ones can be far off."}, "notes": ["The gradients are for atoms at rest. Vzz is the tensor's principal value of largest size. A coupling is the size of eQVzz/h, for the isotope's tabulated quadrupole moment Q (Stone, IAEA, INDC(NDS)-0833, 2021). A site's number counts its element's sites in the structure's order.", "Spin–orbit coupling is left out, which can move the gradients at and beside Tl and I. In our tests it moved some heavy elements' by next to nothing, and Bi's in Bi₂Se₃ by over half.", "We haven't compared a gradient at Tl with measurement, so the known error doesn't cover it."], "caution": "Some of these results are doubtful; see the notes after them.", "structure": {"cell": {"a": 8.732, "c": 10.544}, "sites": [["Cs", "4b", 0, 0.5, 0], ["Tl", "2a", 0, 0, 0.2011], ["I", "2a", 0, 0, 0.9331], ["I", "8c", 0.2343, 0.2343, 0.2544]], "relaxed_in": "r²SCAN+rVV10", "starting_structure": "a calculated one from the Alexandria database"}, "values": {"sites": {"Cs": {"Vzz_1e21_V_per_m2": -1.12, "asymmetry": 0.87, "isotope": "133Cs", "quadrupole_coupling_size_MHz": 0.093, "highest_NQR_line_MHz": 0.018}, "Tl": {"Vzz_1e21_V_per_m2": 8.57, "asymmetry": 0.0}, "I1": {"Vzz_1e21_V_per_m2": 49.7, "asymmetry": 0.0, "Vzz_axis": "along c (towards a neighbouring Tl)", "isotope": "127I", "quadrupole_coupling_size_MHz": 827, "highest_NQR_line_MHz": 248}, "I2": {"Vzz_1e21_V_per_m2": 44.1, "asymmetry": 0.1, "Vzz_axis": "towards a neighbouring Tl", "isotope": "127I", "quadrupole_coupling_size_MHz": 733, "highest_NQR_line_MHz": 220}}}, "ground_state": {"method": "r²SCAN+rVV10", "program": "dft", "energy_above_hull_meV_per_atom": 54, "magnetic_order": "none"}, "notes_on_the_results": {"notes": ["By Löwdin's projections, I1's p orbital along the axis of Vzz holds 1.52 electrons, and the two across it 1.86 each on average; I2's p orbital along the axis of Vzz holds 1.55 electrons, and the two across it 1.86 each on average. These counts move charge from anions to cations, so they compare only between sites with like neighbours, and to about 0.03 electron. In our tests such counts followed large changes of a gradient, but not always those of about 10%.", "Where the asymmetry is near 1, Vzz's sign and axis say little.", "The remaining notes are on the crystal's structure and ground state.", "At its size, the gap in r²SCAN+rVV10 is typically 20 to 40% too narrow, by our tests, and can be under half the real one."]}, "run_times": {"this_property": ["r²SCAN+rVV10 single point with electric field gradients (8 atoms, 5×5×5 k-mesh): 35 s on 4 vCPUs (Intel Xeon).", "r²SCAN+rVV10 single point (8 atoms, 5×5×5 k-mesh): 66 s on 4 vCPUs (Intel Xeon).", "Together these used 6.7 vCPU-minutes."]}}